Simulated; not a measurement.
{"film": "organosilicate glass (SiCOH) with CH₂ as a quarter of its bridges", "gas": "N₂", "method": "Plane-wave PAW DFT in VASP 6.6.1, at Γ, in fixed periodic cells with one neutral molecule or atom of the gas. The learned potential PET-MAD-S 1.6, with D3, proposed the sites and paths, and chose the optimiser's steps. Any structure here was then relaxed on r²SCAN+rVV10's own forces, with a cutoff of 400 eV and VASP's standard PAW datasets for most non-metals. Those settings also gave the vibrations, and leave multiple bonds such as N₂'s about 1% too long. Energies are single points at those structures, with more accurate datasets and a cutoff of 600 eV, in r²SCAN+rVV10, rev-vdW-DF2, PBE0-D3(BJ) and r²SCAN. The last lacks long-range dispersion, and any of them may prefer another site or path than the first's. Spin is assumed to be absent. Energies have no zero-point or thermal term, unless they say so.", "cells": "The film is modelled by 5 periodic cells, with no surface, which were chosen from 12 for a low energy and a wide gap. Each was built from chosen groups, with no dangling bond, by Wooten, Winer and Weaire's bond switching on our own rough springs, at a chosen 1.75 g/cm³, so its chemistry is assumed, and a deposited film has more defects. The learned potential PET-MAD-S 1.6 then relaxed each, with or without a brief anneal, and kept whichever of 50 or more local disturbances lowered it, and r²SCAN+rVV10 relaxed it to zero stress. This case tried 5 of them, with their atoms relaxed again in VASP.", "check_against_measurements": "This case has no verdict of its own. r²SCAN+rVV10's medians, with zero-point energy, were compared with measurements by marks that were set beforehand. For He, Ne, H₂, O₂, Ar and N₂ in plain, melt-quenched amorphous SiO₂ they're 0.07 eV from silica glass's heats of solution on average, and five bind too strongly. That passes the mark of 0.1 eV, but is 64% of their mean size, so it shows little more than that they're small. SiO₂ of ordinary density that was built by bond switching does the same.", "known_errors": "These are in r²SCAN+rVV10, with percentages of the values' mean size. A case's cells scatter by 0.12 eV (33%) on average, as a standard deviation, so a median of five is itself rough. In cells of 22 films, nearly all of light elements, eight k-points, relaxing at the final settings, or single points in a second code (our DFT code) each moved the value by at most 0.006 eV (under 2%) on average, as did eight copies of the cell with one molecule, in the learned potential. A harder search from another seed found a site more than 0.05 eV lower in 1 of 30 cells, by 0.38 eV (57% of that one).", "film_alone": {"atoms_in_a_cell": {"Si": 32, "C": 16, "O": 48, "H": 32}, "density_g_per_cm3": 1.84, "median_gap_at_Γ_eV": {"r²SCAN+rVV10": 5.43, "rev-vdW-DF2": 4.61, "PBE0-D3(BJ)": 7.08, "r²SCAN": 5.59}}, "definitions": "A cell's energy of solution is that of moving one molecule or atom from the vacuum to the lowest site found in that cell, and is negative where it binds. The gas has to stay whole, with no new covalent bond, though it may bind to a metal's ion, and H₂O, NH₃, HF and H₂ to any cation. The potential relaxed it from dozens of starts in each cell, and r²SCAN+rVV10 from the lowest few of those. A real film also has rare sites that cells so small lack, which could hold the first of a gas more tightly. The gas's vibrations are harmonic, with the film held. One whose force constant is negative or under 0.05 eV/Å² is listed as soft, and is raised to that wherever it's used. The film's strain energy is that of its atoms as they stand, with the gas taken away, minus the relaxed film's. Two of the film's atoms count as bonded up to 0.33 Å beyond their covalent radii's sum, but not a metal to a metal, Si or Ge, nor two cations that only share an edge. A bond is listed as broken or made only if their distance also changes by more than 0.5 Å.", "cells_with_a_value": 5, "free_gas_in_r²SCAN+rVV10": {"bonds_Å": [1.111], "wavenumbers_per_cm": [2500]}, "median_energy_of_solution_eV": {"r²SCAN+rVV10": -0.27, "rev-vdW-DF2": -0.26, "PBE0-D3(BJ)": -0.28, "r²SCAN": -0.06}, "methods_with_dispersion_agree": {"on_the_sign": true, "spread_eV": 0.02, "as_a_percent_of_r²SCAN+rVV10's": 7}, "r²SCAN+rVV10's_median_with_the_gas's_zero-point_energy_eV": -0.24, "by_cell": {"cell 1": {"energy_above_the_free_gas_eV": {"r²SCAN+rVV10": -0.29, "rev-vdW-DF2": -0.29, "PBE0-D3(BJ)": -0.3, "r²SCAN": -0.08}, "r²SCAN+rVV10": {"zero-point_energy_above_the_free_gas's_eV": 0.02, "gas's_wavenumbers_per_cm": [30, 60, 70, 90, 100, 2490], "gas's_bonds_Å": [1.112], "nearest_contacts_Å": "N···H 2.59, N···H 2.69, N···H 2.79, N···H 2.91, N···H 2.93, N···O 3.27", "gas's_Bader_charge": -0.01, "from_its_centre_to_the_untouched_film's_nearest_atom_Å": 2.76, "film's_largest_move_Å": "H 0.13", "film's_strain_energy_eV": 0.0, "film's_bonds_changed": "none", "gas's_atoms_from_its_centre_Å": "N 0.04 0.11 -0.54; N -0.04 -0.11 0.54", "film's_atoms_within_4_Å_of_that_centre": "H -2.18 0.77 1.69; H 2.63 0.38 -1.55; H -0.54 -1.04 -2.91; H 0.07 1.83 2.71; O -1.17 -3.15 -0.60; O 1.66 2.95 -0.70; H -0.22 -1.07 3.30; O 2.60 1.81 1.48; H -2.73 -1.79 1.41; O -2.60 2.22 -1.01; H 3.01 -1.00 1.64; Si 2.96 2.27 -0.03; C -2.92 1.59 1.74; C 3.50 0.82 -1.05; O 0.20 -3.49 1.62; H 3.89 0.05 -0.37; C -0.88 -2.03 -3.25; Si -0.44 -3.37 -2.04"}}, "cell 2": {"energy_above_the_free_gas_eV": {"r²SCAN+rVV10": -0.27, "rev-vdW-DF2": -0.26, "PBE0-D3(BJ)": -0.28, "r²SCAN": -0.05}, "r²SCAN+rVV10": {"zero-point_energy_above_the_free_gas's_eV": 0.02, "gas's_wavenumbers_per_cm": [50, 70, 80, 90, 110, 2490], "gas's_bonds_Å": [1.112], "nearest_contacts_Å": "N···H 2.58, N···H 2.65, N···H 2.87, N···H 2.94, N···O 3.02, N···H 3.04", "gas's_Bader_charge": -0.02, "from_its_centre_to_the_untouched_film's_nearest_atom_Å": 2.7, "film's_largest_move_Å": "H 0.15", "film's_strain_energy_eV": 0.0, "film's_bonds_changed": "none", "gas's_atoms_from_its_centre_Å": "N 0.06 -0.21 -0.51; N -0.06 0.21 0.51", "film's_atoms_within_4_Å_of_that_centre": "H 0.65 -2.75 -0.02; H 1.22 1.77 2.13; H -1.80 -2.24 0.95; O 1.87 1.87 -1.74; H -1.42 -1.48 2.49; O -2.34 2.33 -0.10; H 1.80 -0.57 -2.78; O -3.12 0.08 -1.27; C -1.65 -2.45 2.02; O 3.12 -1.76 0.25; H -3.19 0.06 1.73; O 3.62 0.82 0.08; C 0.98 -3.53 0.68; O -1.95 -1.54 -2.99; Si -3.26 1.69 -1.29; H -0.57 3.63 -1.35; Si 3.24 2.12 -0.85"}}, "cell 3": {"energy_above_the_free_gas_eV": {"r²SCAN+rVV10": -0.24, "rev-vdW-DF2": -0.27, "PBE0-D3(BJ)": -0.27, "r²SCAN": -0.08}, "r²SCAN+rVV10": {"zero-point_energy_above_the_free_gas's_eV": 0.01, "gas's_wavenumbers_per_cm": ["soft", "soft", 30, 40, 60, 2490], "gas's_bonds_Å": [1.112], "nearest_contacts_Å": "N···H 2.98, N···H 3.11, N···H 3.12, N···H 3.14, N···H 3.26, N···H 3.27", "gas's_Bader_charge": -0.01, "from_its_centre_to_the_untouched_film's_nearest_atom_Å": 3.25, "film's_largest_move_Å": "H 0.05", "film's_strain_energy_eV": 0.0, "film's_bonds_changed": "none", "gas's_atoms_from_its_centre_Å": "N -0.01 -0.51 -0.21; N 0.01 0.51 0.21", "film's_atoms_within_4_Å_of_that_centre": "H 1.56 -0.15 -2.87; H -2.95 1.49 0.38; H -0.64 -2.48 -2.36; H 2.86 0.60 -1.91; H -3.22 -1.35 -0.35; H -2.09 1.30 2.58; H 1.75 3.13 0.03; H -1.57 -1.84 2.74; H -1.16 3.55 0.53; H -3.05 -0.98 -2.05; H -0.50 -0.87 3.72; H -3.04 1.98 -1.30; C 2.64 0.09 -2.85; H -1.40 -3.67 0.72"}}, "cell 4": {"energy_above_the_free_gas_eV": {"r²SCAN+rVV10": -0.24, "rev-vdW-DF2": -0.24, "PBE0-D3(BJ)": -0.25, "r²SCAN": -0.06}, "r²SCAN+rVV10": {"zero-point_energy_above_the_free_gas's_eV": 0.02, "gas's_wavenumbers_per_cm": [30, 50, 60, 70, 110, 2500], "gas's_bonds_Å": [1.112], "nearest_contacts_Å": "N···H 2.88, N···H 2.90, N···H 2.91, N···H 2.95, N···O 3.16, N···H 3.23", "gas's_Bader_charge": -0.01, "from_its_centre_to_the_untouched_film's_nearest_atom_Å": 2.8, "film's_largest_move_Å": "H 0.10", "film's_strain_energy_eV": 0.01, "film's_bonds_changed": "none", "gas's_atoms_from_its_centre_Å": "N 0.22 0.13 0.49; N -0.22 -0.13 -0.49", "film's_atoms_within_4_Å_of_that_centre": "H -2.62 -0.06 1.14; H 1.98 2.42 0.71; O 2.45 -2.01 -0.61; H 2.23 2.16 -1.02; H 1.40 -0.06 -2.96; O -2.60 1.91 -0.92; H -2.30 -0.41 -2.46; C 2.21 2.92 -0.24; O -0.48 3.47 -1.11; H 3.64 0.45 0.38; O 0.44 -3.15 -1.90; Si -1.72 2.84 -1.92; C -3.62 0.38 1.29; O -1.13 1.98 -3.16; Si 1.70 -3.43 -0.90; H 1.85 1.63 -3.06"}}, "cell 5": {"energy_above_the_free_gas_eV": {"r²SCAN+rVV10": -0.27, "rev-vdW-DF2": -0.25, "PBE0-D3(BJ)": -0.28, "r²SCAN": -0.06}, "r²SCAN+rVV10": {"zero-point_energy_above_the_free_gas's_eV": 0.03, "gas's_wavenumbers_per_cm": [40, 60, 80, 100, 140, 2490], "gas's_bonds_Å": [1.112], "nearest_contacts_Å": "N···H 2.81, N···H 2.87, N···O 2.92, N···O 3.09, N···O 3.10, N···H 3.12", "gas's_Bader_charge": -0.01, "from_its_centre_to_the_untouched_film's_nearest_atom_Å": 3.03, "film's_largest_move_Å": "O 0.05", "film's_strain_energy_eV": 0.01, "film's_bonds_changed": "none", "gas's_atoms_from_its_centre_Å": "N 0.47 -0.28 0.08; N -0.47 0.28 -0.08", "film's_atoms_within_4_Å_of_that_centre": "O 0.16 1.64 -2.59; H -1.18 -2.82 0.84; H 0.55 -3.08 0.69; O -1.36 1.20 2.74; H 2.66 -2.04 0.00; O -3.26 -0.97 0.34; O -0.70 -1.32 3.11; O 1.10 0.64 3.21; O 1.13 -0.70 -3.23; Si -0.41 0.18 3.59; C -0.34 -3.39 1.25; O -2.22 -2.45 -1.58; H 0.42 3.14 1.94; Si 1.38 0.89 -3.36; H 0.21 -3.39 -2.04"}}}, "run_times": ["r²SCAN+rVV10 relaxation and vibrations of the free gas, in VASP (2 atoms): 443 s on 16 vCPUs (Intel Xeon).", "single points in r²SCAN+rVV10, then rev-vdW-DF2, then r²SCAN, then PBE0-D3(BJ), in VASP, 16 runs (2 to 130 atoms): 156 to 1,712 s each on 16 vCPUs (AMD EPYC, Intel Xeon).", "r²SCAN+rVV10 relaxation of the film alone, in VASP, 9 runs (128 atoms): 177 to 703 s each on 16 vCPUs (AMD EPYC, Intel Xeon).", "the search for sites and paths with the learned potential PET-MAD-S 1.6, 5 runs (130 atoms): 2,772 to 5,979 s each on 16 vCPUs (AMD EPYC, Intel Xeon).", "r²SCAN+rVV10 relaxation of the gas at a site, in VASP, 20 runs (130 atoms): 216 to 1,531 s each on 16 vCPUs (AMD EPYC, Intel Xeon).", "r²SCAN+rVV10 search for the saddle at a top, in VASP, 10 runs (130 atoms): 470 to 1,503 s each on 16 vCPUs (AMD EPYC, Intel Xeon).", "r²SCAN+rVV10 relaxations from both sides of the highest top, in VASP, 5 runs (130 atoms): 1,367 to 2,476 s each on 16 vCPUs (AMD EPYC).", "single points in r²SCAN+rVV10, in VASP, 10 runs (128 atoms): 204 to 482 s each on 16 vCPUs (AMD EPYC, Intel Xeon).", "r²SCAN+rVV10 vibrations of the gas in the held film, in VASP, 10 runs (130 atoms): 673 to 1,189 s each on 16 vCPUs (AMD EPYC, Intel Xeon)."]}